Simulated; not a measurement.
{"property": "adsorption energy", "adsorbate": "AcOH", "adsorbate_name": "acetic acid", "adsorbate_formula": "C2H4O2", "surface": "bare Ru(10-10)", "definition": "The energy of the slab with one adsorbate, less those of the relaxed clean slab and the free adsorbate, so that a negative one means binding. It has no zero-point, thermal or spin–orbit term.", "method": "Plane-wave PAW DFT, with a dipole correction and Gaussian smearing of 0.2 eV, extrapolated to none. r²SCAN+rVV10 relaxed the slabs at a cutoff of 570 eV with a Γ-centred 3×3 mesh. rev-vdW-DF2 and vdW-DF2 each relaxed the lowest structure and its references again, with no search of its own (so a looser form may be lower in it) and with the slab scaled to its own lattice, at 510 eV (570 for vdW-DF2). The free adsorbate is in a box, at Γ with 0.01 eV of smearing. The DFT code's cutoffs are the middle of a smooth edge, and its single points have its search for lower electronic states. The slab's runs have no spin, though r²SCAN+rVV10 would lower the clean one's free energy at this smearing by 0.22 eV by making it magnetic, which is probably an artefact.", "slab": "The slab was cut from the bulk crystal, with 8 atomic layers. The lowest 4 are held at the bulk's places. Its cell has 64 Ru, and one adsorbate on one side, which is 1.09 per nm².", "search": "The learned potential PET-MAD with D3 and another learned potential proposed poses from 240 starts and 48 further moves. DFT took a few steps in 10 trials, and went on to relax 4. The search was for the whole molecule, and didn't look for its reactions, whose products may lie much lower. Starts were put in contact, so a barrier may lie between the gas and a structure here.", "known_errors": "Against 16 measured energies of NH₃ and small organic molecules on Cu, Ag, Au and Pt, r²SCAN+rVV10 failed our check. It missed them by 0.22 eV on average (31% of their mean), always binding too strongly, and changes between like cases by 0.22 eV (42%). The other methods' errors in the energies were 11% in rev-vdW-DF2, 34% in vdW-DF2 and 55% in RPBE (4 cases). Against the RPA on its own structures, on Cu, Ru, Mo and TiN, r²SCAN+rVV10 bound molecules more strongly by 0.42 eV on average (44%, in 38 cases), and atoms and radicals by 0.45 eV (12%, in 17). rev-vdW-DF2 did so by 21% and 13%. In 70 random cases, two searches that were at least as thorough as this one differed by over 0.05 eV in five (by up to 1.2 eV, or about 50%), and in a sixth only one of them found a minimum with the molecule whole. So a lower structure is missed in a few per cent or more. In 25 cases, 1.3 to 2 times the area moved the energy by 0.02 eV on average (1%), and 0.19 at most. On ten metallic faces two more held layers moved CO's and O's energies by 0.06 eV on average (2%), and by 0.13 at most.", "adsorption_energy_eV": {"r²SCAN+rVV10": -1.34, "rev-vdW-DF2": -1.1, "vdW-DF2": -0.52}, "agreement": "The 3 functionals agree on the sign. They span 0.82 eV, or 61% of r²SCAN+rVV10's value.", "log10_of_the_desorption_rate_per_s": {"about": "Only an estimate, which takes the binding energy for the barrier. Its prefactor of 1e16 per second is assumed, and could be off by two or three powers of ten. Each 0.1 eV of error in the energy is about another, and r²SCAN+rVV10 mostly binds too strongly, so the true rate is probably higher, and may lie outside the range. A reaction may come first.", "150 °C": {"r²SCAN+rVV10": 0, "range_over_the_functionals": [0, 10]}, "300 °C": {"r²SCAN+rVV10": 4, "range_over_the_functionals": [4, 11]}}, "in_r²SCAN+rVV10": {"geometry": {"about": "A bond here is a distance within 0.4 Å of the sum of two covalent radii, or 0.3 Å with H.", "binding": "1 of its C is bonded to 1 Ru of the surface; 2 of its O are each bonded to 1 Ru of the surface.", "bonds_to_the_surface": {"adsorbate C (which had bonds to 1 C and 2 O) to surface Ru": {"ang": [2.12], "bond_index_ICOBI": [0.49]}, "adsorbate O (which had bonds to 1 C) to surface Ru": {"ang": [2.06], "bond_index_ICOBI": [0.41]}, "adsorbate O (which had bonds to 1 C and 1 H) to surface Ru": {"ang": [2.21], "bond_index_ICOBI": [0.23]}}, "height_of_its_lowest_C_over_the_outermost_Ru_ang": 2.05, "its_most_changed_bonds_free_and_adsorbed_ang": {"C–O": [[1.356, 1.469], [1.203, 1.292]], "C–H": [[1.09, 1.095], [1.085, 1.089], [1.091, 1.091]], "O–H": [[0.968, 0.972]]}, "largest_move_in_the_slab_but_for_H_ang": {"Ru": 0.12}, "shortest_distance_to_its_periodic_images_ang": 6.18}, "parts_of_the_energy_eV": {"straining_the_slab": 0.12, "straining_the_adsorbate": 1.24, "between_its_periodic_images_without_the_slab": 0.0, "joining_the_two_in_those_shapes": -2.7}, "rVV10's_term_within_the_whole_eV": -0.41, "bader_charges_e": {"net_on_the_adsorbate's_atoms": -0.44, "at_its_closest_bonds_before_and_after": {"adsorbate C (which had bonds to 1 C and 2 O)": [1.64, 1.03], "adsorbate O (which had bonds to 1 C)": [-1.23, -1.12], "adsorbate O (which had bonds to 1 C and 1 H)": [-1.15, -1.08], "surface Ru": [-0.06, 0.22]}}, "dipole_of_the_free_adsorbate_debye": 1.77, "work_function_clean_and_covered_eV": [4.83, 4.41], "d_band_centre_of_the_clean_site_from_the_fermi_level_eV": {"Ru": -1.62}, "other_relaxed_structures": [{"binding": "1 of its O is bonded to 1 Ru of the surface.", "closest_bonds": ["adsorbate O (which had bonds to 1 C) to surface Ru, 2.12 Å"], "energy_from_the_same_zero_eV": -1.32}, {"binding": "2 of its O are each bonded to 1 Ru of the surface; 1 of its C is bonded to 1 Ru of the surface.", "closest_bonds": ["adsorbate O (which had bonds to 1 C) to surface Ru, 1.98 Å", "adsorbate C (which had bonds to 1 C and 2 O) to surface Ru, 2.18 Å"], "energy_from_the_same_zero_eV": -1.24}], "structure": {"about": "In Å, from the slab's nearest atom, with z along the outward normal.", "cell_ang": [[10.788, 0.0, 0.0], [-5.394, 8.504, 0.0], [0.0, 0.0, 29.0]], "adsorbate": ["C 0.54 -1.66 2.72", "C 0.75 -0.40 1.94", "O -0.09 0.59 1.97", "O 2.15 0.02 2.06", "H 1.26 -2.42 2.42", "H -0.47 -2.04 2.53", "H 0.66 -1.45 3.79", "H 2.11 0.98 2.25"], "nearest_atoms_of_the_slab": ["Ru 0.00 0.00 0.00", "Ru 2.69 0.01 -0.09", "Ru 1.35 -2.14 -0.80", "Ru 1.33 2.14 -0.80", "Ru -0.02 -4.24 -0.13", "Ru -2.73 0.00 -0.12", "Ru -1.38 2.15 -0.80", "Ru 2.68 -4.24 -0.12", "Ru -1.35 -2.11 -0.79", "Ru 4.03 2.13 -0.79"]}}, "as_the_other_functionals_relaxed_it": {"rev-vdW-DF2": {"lattice_longer_by_percent": 0.5, "bond_from_its_C_to_Ru_ang": 2.13}, "vdW-DF2": {"lattice_longer_by_percent": 3.6, "bond_from_its_C_to_Ru_ang": 2.19}}, "orbital_levels_from_the_vacuum_eV": {"about": "An empty level within 1.2 eV of the vacuum is left out.", "r²SCAN+rVV10": {"free_adsorbate": {"highest_filled": -6.82}}}, "runs_below": "They are those on the slab with its adsorbate, and any that ran out of memory. The references' had like inputs, and are left out with their warnings. The first steps were stopped after six on purpose, which the DFT code can call a failure.", "run_times": ["relaxations with a learned potential, and not DFT (72 atoms): 36 s on one shared H100.", "search for poses with the learned potential PET-MAD-S 1.6.0 and D3 (72 atoms): 1,018 s on 16 vCPUs (AMD EPYC).", "r²SCAN+rVV10 first steps from several poses in the DFT code, 3 runs (72 atoms): 1,588 to 4,597 s each on 8 vCPUs (Intel Xeon).", "r²SCAN+rVV10 relaxation, 4 runs (72 atoms): 276 to 2,105 s each on 8 vCPUs (AMD EPYC, Intel Xeon).", "run in the DFT code that needed more memory: 756 s on 8 vCPUs (Intel Xeon).", "r²SCAN+rVV10 single point (72 atoms): 769 s on 16 vCPUs (Intel Xeon).", "r²SCAN+rVV10 single point, 3 runs (72 atoms): 397 to 854 s each on 8 vCPUs (AMD EPYC, Intel Xeon).", "rev-vdW-DF2 relaxation (72 atoms): 207 s on 8 vCPUs (AMD EPYC).", "rev-vdW-DF2 single point (72 atoms): 131 s on 8 vCPUs (AMD EPYC).", "vdW-DF2 relaxation (72 atoms): 389 s on 8 vCPUs (AMD EPYC).", "vdW-DF2 single point (72 atoms): 88 s on 8 vCPUs (AMD EPYC)."]}